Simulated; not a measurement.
{"formula": "Ag2CO3", "space_group": "P2_1/m", "property": "orbital make-up of the electronic states", "method": {"name": "r²SCAN, with Löwdin's projections of the states", "program": "our DFT code", "known_error": "In our tests on 61 crystals, our DFT code and VASP agreed within 0.05 eV on a centre and 1 point on a share nine times in ten, but another choice of orbitals often changes a share by 10 to 60% of itself, and typically moves a centre by 0.1 eV, or by 0.3 for an early metal's d and 0.7 for a metal's p."}, "notes": ["Our DFT code projects the states on free atoms' orbitals, made orthogonal by Löwdin's method, and our own script averages over energy, so counts and shares are approximate.", "A shell's centre is the mean energy of the middle 80% of its filled states, over all its element's atoms, and its marks are the means around their 10% and 90% points. Its count includes its share of the bonds, so a formally empty shell has one too.", "What a shell has below the lowest energy that is counted, as in the 2s bands of N, O and F, is left out, so its count can be short.", "Energies are from the valence-band top, and states are counted down to −12 eV. A shell may have gaps between its marks, so its centre is a mean and needn't be a level. Weight in a distant band can pull a mark far out, and the centre too.", "The shares of the highest filled and the lowest empty state are means over any states that are degenerate with them. Those within 0.3 eV can differ, since a flatter band nearby can outweigh that state.", "The remaining notes are on the crystal's structure and ground state.", "r²SCAN puts Cu's and Ag's filled d levels too high, so such a compound's gap is typically 0.8 to 1.5 eV too narrow, and can close."], "caution": "Some of these results are doubtful; see the notes after them.", "structure": {"cell": {"a": 3.181, "b": 9.642, "c": 4.905, "beta": 93.65}, "sites": [["Ag", "4f", 0.2363, 0.0716, 0.2007], ["C", "2e", 0.7977, 0.25, 0.7146], ["O", "2e", -0.0256, 0.25, 0.9601], ["O", "4f", 0.2897, 0.6348, 0.4069]], "relaxed_in": "r²SCAN", "starting_structure": "a calculated one from the Alexandria database"}, "values": {"filled_shells": {"Ag 4d": {"electrons_per_atom": 9.8, "centre_eV": -2.96, "lower_mark_eV": -4.5, "upper_mark_eV": -1.6}, "C 2p": {"electrons_per_atom": 1.4, "centre_eV": -7.55, "lower_mark_eV": -8.5, "upper_mark_eV": -5.3}, "O 2p": {"electrons_per_atom": 4.8, "centre_eV": -4.88, "lower_mark_eV": -8.9, "upper_mark_eV": -1.6}}, "shares_within_0.3_eV_of_the_valence_band_top_percent": {"O 2p": 53, "Ag 4d": 45, "the rest": 2}, "shares_within_0.3_eV_of_the_conduction_band_bottom_percent": {"Ag 4d": 19, "O 2p": 11, "the rest": 70}, "shares_of_the_highest_filled_state_percent": {"O 2p": 55, "Ag 4d": 43, "the rest": 2}, "shares_of_the_lowest_empty_state_percent": {"Ag 4d": 21, "O 2p": 10, "the rest": 69}}, "ground_state": {"method": "r²SCAN", "program": "our DFT code", "energy_above_hull_meV_per_atom": 0, "magnetic_order": "none"}, "notes_on_the_results": {"notes": ["The rest of the states lies in shells that aren't named, such as most elements' outer s, or in no orbital, as between the atoms. At the conduction-band bottom it is so large that the named shells are a poor description. Most metals' empty p shells aren't projected on, so their neighbours' counts and shares take in part of that weight."]}, "run_times": {"this_property": ["Our DFT code, r²SCAN single point with density of states (12 atoms, 162 k-points, 1,296-point k-mesh for the density of states): 24 s on 16 vCPUs (AMD EPYC)."]}}